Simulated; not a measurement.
{"formula": "Hg2CdSe3", "space_group": "Cc", "property": "Seebeck coefficient against doping and temperature", "of": {"carriers": "electrons"}, "method": {"name": "Boltzmann equation at a constant relaxation time, on HSE06's bands with spin–orbit coupling, as our own script fitted them to its levels and r²SCAN's", "program": "The DFT code and BoltzTraP2 26.3.1", "known_error": "In our tests on five undoped semimetals at 300 K, it had the wrong sign in two, and missed the measured coefficients by 8 to 79 μV/K, while it gave another, Fe₂VAl, a false gap of about 1 eV. In later tests with the DFT code on ScAs and WSi₂, whose bands overlap by over 1 eV, it had the right signs, and missed their small coefficients by up to 7 μV/K. In our tests on 16 doped crystals with gaps under 1 eV in r²SCAN, it missed 66 measured coefficients by 20 μV/K in the median, and nine in ten by under 70."}, "notes": ["BoltzTraP2 interpolated the bands from 304 k-points that symmetry leaves distinct, and misses further points near the edges by about 4 meV.", "The undoped values hang on the gap, and the coefficient above all on the assumption that electrons and holes have the same relaxation time. At 300 K they hold only for a perfect crystal, since a real one's defects can outnumber so few carriers.", "Each mass is that of one parabolic band with as many electrons and the same conductivity or Seebeck coefficient. Those are of the electrons alone, and count the undoped crystal's own among them.", "The values without an axis are for grains of all orientations side by side. In so low a symmetry the axes are the conductivity's principal ones, which are found anew at each doping and temperature.", "While one sign of carrier conducts, the coefficient depends on how the relaxation time changes with energy, and not on its length. The second set of values has scattering in proportion to the density of states, which in doped crystals missed measurements by more, nearly always falling short, and sometimes had the wrong sign.", "Doping only moves the Fermi level in the static crystal's bands, which is crude at 10²¹ per cm³. Phonon drag and polarons are left out, and whether the crystal can be so doped or so heated isn't calculated."], "caution": "Some of these results are doubtful; see the notes after them.", "structure": {"cell": {"a": 7.507, "b": 13.003, "c": 7.514, "beta": 109.53}, "sites": [["Hg", "4a", 0.001, 0.0832, 0.0008], ["Hg", "4a", 0, 0.2505, 0.5], ["Cd", "4a", 0.5001, 0.0833, 0.4993], ["Se", "4a", 0.3737, 0.4163, 0.1246], ["Se", "4a", 0.377, 0.082, 0.1266], ["Se", "4a", 0.3762, 0.249, 0.6243]], "relaxed_in": "r²SCAN+rVV10", "starting_structure": "a calculated one from the Alexandria database"}, "values": {"seebeck_coefficient_microvolt_per_K": null}, "ground_state": {"method": "r²SCAN+rVV10", "program": "dft", "energy_above_hull_meV_per_atom": 20, "magnetic_order": "none"}, "notes_on_the_results": {"notes": ["The fit to HSE06's levels misses by more than our check allows. So the figures are only a guide, and aren't counted as this crystal's values.", "The bands are r²SCAN's, corrected by a fit to HSE06's own levels at 62 k-points. Near the edges the fit misses a point that is left out of it by about 31 meV, on average.", "The bands have a gap of 0.24 eV, against next to no gap or overlap in r²SCAN with spin–orbit coupling. HSE06 was made self-consistent on a thin k-mesh, which can widen a narrow gap by about 0.05 eV.", "Within 0.3 eV of their bottom, the conduction bands have minima at Γ (one valley). Near the valence band's top the fit misses one of HSE06's own levels by 38 meV.", "If the real crystal has a gap, even HSE06 may leave it too narrow or closed, since the structure was relaxed without one, which can move the bonds that set it.", "The undoped crystal's own electrons and holes change the coefficient by 10 μV/K or more up to 10¹⁸ per cm³ at 600 K and up to 10¹⁸ at 900 K, and the second set's often at heavier doping and lower temperature too. Those values hang on the gap, and on giving electrons and holes the same relaxation time.", "A null Seebeck coefficient at one doping is where the Fermi level would lie over 0.5 eV beyond the gap, which wasn't calculated.", "The highest power factor is sought among the dopings of 10¹⁷ to 10²¹ per cm³ that give the coefficient the carriers' own sign, and leave the Fermi level within 0.5 eV of the gap. At 900 K its coefficient is under 100 μV/K in size, so the carriers' own conduction of heat would leave a poor thermoelectric.", "The remaining notes are on the crystal's structure and ground state.", "The ground state's bands, in r²SCAN+rVV10, touch or overlap only slightly, and that functional can close a real gap."]}, "run_times": {"this_property": ["r²SCAN single point (12 atoms, 3×3×3 k-mesh): 10 s on 4 vCPUs (AMD EPYC 9R45).", "r²SCAN single point (12 atoms, 294 k-points): 44 s on 16 vCPUs (AMD EPYC).", "r²SCAN single point with band energies, 2 runs (12 atoms, 135 k-points): 25 s (bands at 5 k-points) and 50 s (bands at 211 k-points) on 16 vCPUs (AMD EPYC).", "r²SCAN+SOC single point with band energies, 10 runs (12 atoms, 180 k-points): from 64 s (bands at 9 k-points) to 2.1 min (bands at 55 k-points) on 16 vCPUs (AMD EPYC), summing to 15 min.", "Gaussian-process model of a hybrid's correction to the bands, 5 runs: 1 to 3 s each on 4 vCPUs (Intel Xeon), summing to 10 s.", "HSE06+SOC single point with band energies, 9 runs (12 atoms, 18 k-points, bands at 6 k-points, light settings): 1.7 to 4.2 min each on 32 vCPUs (AMD EPYC), summing to 22 min.", "BoltzTraP2, band interpolation and Boltzmann transport (12 atoms, 12 bands, 304 irreducible k-points): 15 s on 4 vCPUs (Intel Xeon).", "BoltzTraP2, band interpolation and search for valleys (12 atoms, 12 bands, 304 irreducible k-points): 13 s on 4 vCPUs (Intel Xeon).", "Together these used 17 vCPU-hours."]}}